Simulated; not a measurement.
{"formula": "VNi4Al3", "space_group": "P4/mmm", "property": "magnetic ground state among collinear orders", "method": {"name": "r²SCAN", "program": "dft", "known_error": "On metals of V to Ni other than oxides and halides in our tests, it told rightly whether a magnet has a net moment or is an antiferromagnet in 82 of 96, made strong magnets' net moments 14% too large on average, and gave moments to 13 of 22 that have no magnetic order. Its competing phases and elements may have used any of our builds. Put on one zero, their energies agreed within 0.13 meV per atom in nine of ten, but about one magnetic run in fifty ended in another state."}, "notes": ["The moments are spins alone, and a site's is that within a sphere whose radius is about 0.4 of its atom's shortest bond.", "Plain r²SCAN's moments in the antiferromagnetic metals that we tested were about right where the measured ones are large, but 1 to 2 μB too high where those are about 2 μB or less. Plain r²SCAN also gives moments, small or large, to many metals that have no magnetic order."], "caution": "Some of these results are doubtful; see the notes after them.", "values": {"magnetic_order": "antiferromagnetic", "kind_of_order_is_decided_in_this_method": false, "net_moment_μB_per_formula_unit": 0.0, "site_moments_μB": {"V": [0.58, -0.58]}, "list_of_orders": [{"order": "the ground state's order (spins opposed in all of the V–V pairs at 4.10 Å)", "energy_meV_per_magnetic_atom": -3.3}, {"order": "no moments", "energy_meV_per_magnetic_atom": 0}]}, "structure": {"cell": {"a": 4.101, "c": 5.644}, "sites": [["V", "1a", 0, 0, 0], ["Ni", "4i", 0, 0.5, 0.2409], ["Al", "1b", 0, 0, 0.5], ["Al", "1c", 0.5, 0.5, 0], ["Al", "1d", 0.5, 0.5, 0.5]], "relaxed_in": "r²SCAN", "starting_structure": "a calculated one from the Alexandria database"}, "ground_state": {"method": "r²SCAN", "program": "dft", "energy_above_hull_meV_per_atom": 30}, "notes_on_the_results": {"notes": ["By their coarse meshes of k-points, the list's energies can be several meV off.", "The magnetic order is undecided, since the lowest states are too close to rank with confidence. The values are for one of them. Spins are opposed in all of the V–V pairs at 4.10 Å and in none at 5.64 Å. The spins form alternating (110) layers, 2.9 Å apart. Only some starts reach its moments, and DFT often gives such a metal moments that the real one lacks, so this one's may not be real.", "This is the lowest state found from nine collinear starts. The list's distances and energies, per V, are from rougher runs with fewer k-points, on the structure relaxed from parallel spins. With the two compared states relaxed and with the full k-points, this state lies 3.5 meV per V below the state without moments."]}}